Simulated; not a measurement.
{"formula": "K5BiO5", "space_group": "C2/c", "property": "electric field gradients and quadrupole couplings", "method": {"name": "r²SCAN", "program": "dft", "known_error": "In our tests on 74 crystals, 83 quadrupole couplings of various elements lay typically 10% from the measured ones, and within 25% four times in five, though small ones can be far off."}, "notes": ["The gradients are for atoms at rest. Vzz is the tensor's principal value of largest size. A coupling is the size of eQVzz/h, for the isotope's tabulated quadrupole moment Q (Stone, IAEA, INDC(NDS)-0833, 2021, and for Bi arXiv:2503.19488). A site's number counts its element's sites in the structure's order. The gradients are calculated with harder PAW data than usual, which can change the gradients at elements other than Bi by about a tenth.", "Spin–orbit coupling is left out, which can move the gradients at and beside Bi. In our tests it moved some heavy elements' by next to nothing, and Bi's in Bi₂Se₃ by over half.", "The remaining notes are on the crystal's structure and ground state.", "The gap in r²SCAN is typically 20 to 30% too narrow, by our tests."], "caution": "Some of these results are doubtful; see the notes after them.", "values": {"sites": {"K1": {"Vzz_1e21_V_per_m2": -5.41, "asymmetry": 0.28, "isotope": "39K", "quadrupole_coupling_size_MHz": 7.89, "highest_NQR_line_MHz": 3.99}, "K2": {"Vzz_1e21_V_per_m2": -2.48, "asymmetry": 0.97, "isotope": "39K", "quadrupole_coupling_size_MHz": 3.61, "highest_NQR_line_MHz": 2.07}, "K3": {"Vzz_1e21_V_per_m2": 2.7, "asymmetry": 0.98, "isotope": "39K", "quadrupole_coupling_size_MHz": 3.94, "highest_NQR_line_MHz": 2.26}, "Bi": {"Vzz_1e21_V_per_m2": -7.74, "asymmetry": 0.65, "Vzz_axis": "towards a neighbouring O", "isotope": "209Bi", "quadrupole_coupling_size_MHz": 79.0, "highest_NQR_line_MHz": 12.7}, "O1": {"Vzz_1e21_V_per_m2": 12.1, "asymmetry": 0.38, "isotope": "17O", "quadrupole_coupling_size_MHz": 7.5, "highest_NQR_line_MHz": 2.19}, "O2": {"Vzz_1e21_V_per_m2": 11.6, "asymmetry": 0.1, "isotope": "17O", "quadrupole_coupling_size_MHz": 7.18, "highest_NQR_line_MHz": 2.15}, "O3": {"Vzz_1e21_V_per_m2": 11.2, "asymmetry": 0.45, "isotope": "17O", "quadrupole_coupling_size_MHz": 6.96, "highest_NQR_line_MHz": 2.01}}}, "structure": {"cell": {"a": 6.968, "b": 11.784, "c": 11.006, "beta": 107.97}, "sites": [["K", "4e", 0, 0.0596, 0.25], ["K", "8f", 0.1031, 0.1385, 0.5396], ["K", "8f", 0.1237, 0.4084, 0.099], ["Bi", "4e", 0, 0.6525, 0.25], ["O", "4e", 0, 0.8289, 0.25], ["O", "8f", 0.1615, 0.3502, 0.6157], ["O", "8f", 0.2252, 0.4418, 0.878]], "relaxed_in": "r²SCAN", "starting_structure": "a guess, made by putting other elements into another crystal's structure, and relaxing or resizing it with learned potentials"}, "ground_state": {"method": "r²SCAN", "program": "dft", "energy_above_hull_meV_per_atom": 0, "magnetic_order": "none"}, "notes_on_the_results": {"notes": ["By Löwdin's projections, Bi's p orbital along the axis of Vzz holds 0.61 electrons, and the two across it 0.62 each on average. These counts move charge from anions to cations, so they compare only between sites with like neighbours, and to about 0.03 electron. In our tests an imbalance of under 0.2 electron followed the gradient poorly.", "Where the asymmetry is near 1, Vzz's sign and axis say little."]}, "run_times": {"this_property": ["r²SCAN single point with electric field gradients (22 atoms, 96 k-points, 800 eV cutoff): 36 s on 16 vCPUs (Intel Xeon).", "r²SCAN single point (22 atoms, 96 k-points): 12 s on 16 vCPUs (AMD EPYC).", "Together these used 13 vCPU-minutes."]}}